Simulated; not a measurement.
{"formula": "Ag3As", "space_group": "I4/mmm", "property": "optical response and colour of a metal", "method": {"name": "r²SCAN", "program": "dft", "known_error": "In our tests on 21 metals, its reflectance near 633 nm missed the measured one by 4 percentage points in the median, but by 19 to 28 in copper, TiN and AuAl₂, and in an earlier test by 38 in VN."}, "notes": ["The spectrum is that of independent particles, without local fields or spin–orbit coupling. The free electrons' damping isn't calculated, but taken as 0.1 eV. The transitions between bands are smeared by 0.1 eV, and their lifetimes, which would smooth peaks and dips, are left out.", "A reflectance is a flat surface's at normal incidence, and the colour is that of its mirror reflection in daylight. They and ε are means over polarisations. The film is free-standing and has that mean ε, and the sunlight is AM1.5G. The sphere is far smaller than the wavelength, and a value for a range is a mean over photon energy. The dip is the lowest clear local minimum from 390 to 750 nm, and its place is only rough.", "r²SCAN puts the filled d bands of Ag too high, so any transitions from them begin too low, in a true metal by some tenths of an eV.", "The lowest plasmon is taken as the first energy at which ε₁ rises through zero with an ε₂ under 2, or under 5 if that zero is sharp. The strongest peak of energy loss can lie far higher. Over 8 eV ε₁ often grazes zero, so the plasmon can be many eV wide, and another zero could have counted. Its energy hasn't been tested against measurement."], "values": {"unscreened_plasma_energy_of_free_electrons_eV": 4.76, "polarisation_of_plasmon_and_onset": "none, as they are those of the mean ε", "lowest_plasmon_eV": 10.67, "interband_onset_eV": null, "reflectance_percent": {"450 nm": 58, "550 nm": 54, "633 nm": 53, "650 nm": 54}, "permittivity_at_633_nm": {"ε1": -2.5, "ε2": 18}, "dip_in_reflectance": {"wavelength_nm": 600, "reflectance_percent": 52}, "interband_ε2": {"0.5 eV": 45, "0.75 eV": 49, "1 eV": 32, "1.25 eV": 26, "1.5 eV": 22, "2 eV": 17, "3 eV": 9.1, "5 eV": 7.0}, "plasmonic_quality_−ε1/ε2_at_633_nm": 0.14, "colour_CIELAB": {"L*": 79, "a*": -2, "b*": -3, "C*": 4}, "sunlight_absorbed_by_an_opaque_piece_percent": 39, "daylight_through_a_10_nm_film_percent": 25, "width_of_hyperbolic_range_eV": 0.0, "absorption_of_a_small_sphere_in_water_um2_per_um3": {"400 to 700 nm": 18, "700 to 1350 nm": 6.1}, "mean_interband_ε2_from_800_to_2500_nm": 35}, "structure": {"cell": {"a": 4.138, "c": 8.323}, "sites": [["Ag", "2a", 0, 0, 0], ["Ag", "4d", 0, 0.5, 0.25], ["As", "2b", 0, 0, 0.5]], "relaxed_in": "r²SCAN", "starting_structure": "a calculated one from the Alexandria database"}, "ground_state": {"method": "r²SCAN", "program": "dft", "energy_above_hull_meV_per_atom": 102, "magnetic_order": "none"}, "notes_on_the_results": {"notes": ["The free electrons' plasma energy is 4.76 eV (4.8 across c and 4.7 along c). With the transitions between bands, the lowest plasmon lies at 10.67 eV, where the mean ε₁ rises through zero and ε₂, with the free electrons' part, is 1.7.", "Up to 8 eV, the mean ε₂ of the transitions between bands has a local peak of 54 at 0.6 eV. It is already over 1 at 0.3 eV, the lowest energy that is looked at, so no onset is given. A clear window, in which it stays under 1 just above the plasmon, is looked for only where the plasmon lies under 5 eV.", "At 633 nm, by axis, ε is −0.25 + 14i across c and −7.1 + 24i along c. Depending on the polarisation, it reflects 48% across c and 63% along c, a contrast of 14 points by the unrounded values.", "The absorption of a small sphere of it in water has no strong, clear peak between 0.5 and 5 eV, but rises to 72 μm² per μm³ by 5 eV. The sphere's plasmon needs ε₁ near −3.5 and a small ε₂.", "From 3.77 eV to 4.77 eV, ε₁ is negative for one polarisation and positive for another, and that is the widest of several such stretches. But to count as hyperbolic it has to be larger in size than ε₂ in both, and no such range is 0.05 eV wide. Within that stretch it comes nearest at 4.32 eV, where ε is −3.0 + 8.1i across c and 2.5 + 6.7i along c.", "The remaining notes are on the crystal's structure and ground state.", "Another structure of this formula, one built by analogy with a form of Ag₃Sb, in space group Pmmn, lies 16 meV per atom below the crystal."]}, "run_times": {"this_property": ["r²SCAN single point with independent-particle optics (4 atoms, 864 k-points, 59 bands, k·p interpolation between the k-points): 43 s on 4 vCPUs (Intel Xeon)."]}}